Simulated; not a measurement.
{"series": "Fluorite oxides with 2 Ba on cation sites and 2 W on cation sites, in a cell of 32 formula units, stress-free", "what_changes": "the host", "about": "These values are gathered from the members' own records, and the series may have further members that aren't given here. A pair of members is compared in the methods that have both. The methods disagree on it if two put it in opposite orders, each by more than any stated margin, and it's otherwise too close to tell if one is within that margin. Signs are counted likewise. A percentage is null where the mean size is within the margin. Agreement between methods doesn't show that they're right.", "quantities": [{"quantity": "the monoclinic (P2₁/c) phase's energy over the polar phase's, in meV per formula unit", "methods_and_checks": ["DFT, from structures that the learned potential PET-MAD proposed. Each semilocal functional has its own relaxations, and any other method is a single point on those of r²SCAN+rVV10. The nearest checks against measurements follow, for r²SCAN+rVV10. The tetragonal phase's energy over the monoclinic's at 0 K, against the heats of that change in hot HfO2 and ZrO2: 28% too high on 2 values (mark 30%); the change is 98% off. This missed our marks. Whether the dopants with which one lab found a high remanent polarisation (Y, La, Sr, Ba, Nd, Sm and Er) favour polar over monoclinic HfO2, at 6.25%, more than those with a low one (Al, Ga, In, Mg, Co and Ni): 42 of 42 pairs go the right way. This met our marks. The order within either group wasn't tested. Which way HfO2's phases move with more Y, Sr, Ba, Mg or Ce, against experiment: 5 of 6 go the right way. This met our marks. The wrong one is Mg's."], "members": [{"member": "Hf0.5Zr0.5O2", "r²SCAN+rVV10": -21.0, "r²SCAN": -39.6, "PBEsol": -31.1, "LDA": -15.0, "HSE06": -54.0}, {"member": "HfO2", "r²SCAN+rVV10": -20.7, "r²SCAN": -41.4, "PBEsol": -32.3, "LDA": -19.8, "HSE06": -56.7}, {"member": "ZrO2", "r²SCAN+rVV10": -15.2, "r²SCAN": -32.2, "PBEsol": -28.1, "LDA": -11.8, "HSE06": -48.4}], "agreement": {"margin": 2.0, "all methods": {"on_each_member's_sign": {"agree": 3, "disagree": 0}, "on_each_pair's_order": {"agree": 2, "disagree": 0, "too_close_to_tell": 1}}, "r²SCAN against r²SCAN+rVV10": {"on_each_member's_sign": {"agree": 3, "disagree": 0}, "on_each_pair's_order": {"agree": 2, "disagree": 0, "too_close_to_tell": 1}, "mean_difference": -18.8, "mean_absolute_difference_as_percent_of_the_mean_size": 98.9, "mean_absolute_difference_in_changes_between_members_as_percent_of_their_mean_size": 63.8}, "PBEsol against r²SCAN+rVV10": {"on_each_member's_sign": {"agree": 3, "disagree": 0}, "on_each_pair's_order": {"agree": 2, "disagree": 0, "too_close_to_tell": 1}, "mean_difference": -11.5, "mean_absolute_difference_as_percent_of_the_mean_size": 60.8, "mean_absolute_difference_in_changes_between_members_as_percent_of_their_mean_size": 48.3}, "LDA against r²SCAN+rVV10": {"on_each_member's_sign": {"agree": 3, "disagree": 0}, "on_each_pair's_order": {"agree": 2, "disagree": 0, "too_close_to_tell": 1}, "mean_difference": 3.43, "mean_absolute_difference_as_percent_of_the_mean_size": 18.1, "mean_absolute_difference_in_changes_between_members_as_percent_of_their_mean_size": 87.9}, "HSE06 against r²SCAN+rVV10": {"on_each_member's_sign": {"agree": 3, "disagree": 0}, "on_each_pair's_order": {"agree": 2, "disagree": 0, "too_close_to_tell": 1}, "mean_difference": -34.1, "mean_absolute_difference_as_percent_of_the_mean_size": 179.6, "mean_absolute_difference_in_changes_between_members_as_percent_of_their_mean_size": 51.7}}}, {"quantity": "the tetragonal (P4₂/nmc) phase's energy over the polar phase's, in meV per formula unit", "methods_and_checks": ["DFT, from structures that the learned potential PET-MAD proposed. Each semilocal functional has its own relaxations, and any other method is a single point on those of r²SCAN+rVV10. The nearest checks against measurements follow, for r²SCAN+rVV10. The tetragonal phase's energy over the monoclinic's at 0 K, against the heats of that change in hot HfO2 and ZrO2: 28% too high on 2 values (mark 30%); the change is 98% off. This missed our marks. Whether the dopants with which one lab found a high remanent polarisation (Y, La, Sr, Ba, Nd, Sm and Er) favour polar over monoclinic HfO2, at 6.25%, more than those with a low one (Al, Ga, In, Mg, Co and Ni): 42 of 42 pairs go the right way. This met our marks. The order within either group wasn't tested. Which way HfO2's phases move with more Y, Sr, Ba, Mg or Ce, against experiment: 5 of 6 go the right way. This met our marks. The wrong one is Mg's."], "members": [{"member": "Hf0.5Zr0.5O2", "note": "Its own record lists a doubt. The cell that is listed as tetragonal is so only on average. It has distorted with the cell's own period, and only 50% of the Hf and Zr that could have eight bonds keep them. An undistorted tetragonal phase would lie higher.", "r²SCAN+rVV10": -18.6, "r²SCAN": -15.7, "PBEsol": -15.9, "LDA": -20.0, "HSE06": -16.5}, {"member": "HfO2", "note": "Its own record lists a doubt. The cell that is listed as tetragonal is so only on average. It has distorted with the cell's own period, and only 50% of the Hf and Zr that could have eight bonds keep them. An undistorted tetragonal phase would lie higher.", "r²SCAN+rVV10": -5.5, "r²SCAN": -4.9, "PBEsol": -5.3, "LDA": -6.4, "HSE06": -12.0}, {"member": "ZrO2", "note": "Its own record lists a doubt. The cell that is listed as tetragonal is so only on average. It has distorted with the cell's own period, and only 64% of the Hf and Zr that could have eight bonds keep them. An undistorted tetragonal phase would lie higher.", "r²SCAN+rVV10": -26.9, "r²SCAN": -23.1, "PBEsol": -24.0, "LDA": -30.2, "HSE06": -21.9}], "agreement": {"margin": 2.0, "all methods": {"on_each_member's_sign": {"agree": 3, "disagree": 0}, "on_each_pair's_order": {"agree": 3, "disagree": 0}}, "r²SCAN against r²SCAN+rVV10": {"on_each_member's_sign": {"agree": 3, "disagree": 0}, "on_each_pair's_order": {"agree": 3, "disagree": 0}, "mean_difference": 2.43, "mean_absolute_difference_as_percent_of_the_mean_size": 14.3, "mean_absolute_difference_in_changes_between_members_as_percent_of_their_mean_size": 15.0}, "PBEsol against r²SCAN+rVV10": {"on_each_member's_sign": {"agree": 3, "disagree": 0}, "on_each_pair's_order": {"agree": 3, "disagree": 0}, "mean_difference": 1.93, "mean_absolute_difference_as_percent_of_the_mean_size": 11.4, "mean_absolute_difference_in_changes_between_members_as_percent_of_their_mean_size": 12.6}, "LDA against r²SCAN+rVV10": {"on_each_member's_sign": {"agree": 3, "disagree": 0}, "on_each_pair's_order": {"agree": 3, "disagree": 0}, "mean_difference": -1.87, "mean_absolute_difference_as_percent_of_the_mean_size": 11.0, "mean_absolute_difference_in_changes_between_members_as_percent_of_their_mean_size": 11.2}, "HSE06 against r²SCAN+rVV10": {"on_each_member's_sign": {"agree": 3, "disagree": 0}, "on_each_pair's_order": {"agree": 3, "disagree": 0}, "mean_difference": 0.2, "mean_absolute_difference_as_percent_of_the_mean_size": 26.7, "mean_absolute_difference_in_changes_between_members_as_percent_of_their_mean_size": 53.7}}}, {"quantity": "the polar phase's gap, in eV", "methods_and_checks": ["DFT, from structures that the learned potential PET-MAD proposed. Each semilocal functional has its own relaxations, and any other method is a single point on those of r²SCAN+rVV10. The gap counts a defect's level. The nearest checks against measurements follow. The HSE06 gap, against a film of Hf0.5Zr0.5O2: 6% too high on 1 value (mark 10%). This met our marks."], "members": [{"member": "Hf0.5Zr0.5O2", "r²SCAN+rVV10": 2.84, "r²SCAN": 2.93, "PBEsol": 2.44, "LDA": 2.36, "HSE06": 3.88}, {"member": "HfO2", "r²SCAN+rVV10": 2.68, "r²SCAN": 2.83, "PBEsol": 2.36, "LDA": 2.28, "HSE06": 3.72}, {"member": "ZrO2", "r²SCAN+rVV10": 2.95, "r²SCAN": 3.08, "PBEsol": 2.54, "LDA": 2.43, "HSE06": 3.99}], "agreement": {"margin": 0.03, "all methods": {"on_each_member's_sign": {"agree": 3, "disagree": 0}, "on_each_pair's_order": {"agree": 3, "disagree": 0}}, "r²SCAN against r²SCAN+rVV10": {"on_each_member's_sign": {"agree": 3, "disagree": 0}, "on_each_pair's_order": {"agree": 3, "disagree": 0}, "mean_difference": 0.123, "mean_absolute_difference_as_percent_of_the_mean_size": 4.4, "mean_absolute_difference_in_changes_between_members_as_percent_of_their_mean_size": 22.2}, "PBEsol against r²SCAN+rVV10": {"on_each_member's_sign": {"agree": 3, "disagree": 0}, "on_each_pair's_order": {"agree": 3, "disagree": 0}, "mean_difference": -0.377, "mean_absolute_difference_as_percent_of_the_mean_size": 13.3, "mean_absolute_difference_in_changes_between_members_as_percent_of_their_mean_size": 33.3}, "LDA against r²SCAN+rVV10": {"on_each_member's_sign": {"agree": 3, "disagree": 0}, "on_each_pair's_order": {"agree": 3, "disagree": 0}, "mean_difference": -0.467, "mean_absolute_difference_as_percent_of_the_mean_size": 16.5, "mean_absolute_difference_in_changes_between_members_as_percent_of_their_mean_size": 44.4}, "HSE06 against r²SCAN+rVV10": {"on_each_member's_sign": {"agree": 3, "disagree": 0}, "on_each_pair's_order": {"agree": 3, "disagree": 0}, "mean_difference": 1.04, "mean_absolute_difference_as_percent_of_the_mean_size": 36.8, "mean_absolute_difference_in_changes_between_members_as_percent_of_their_mean_size": 0.0}}}, {"quantity": "the barrier to uniform reversal by the tetragonal structure, in meV per formula unit", "methods_and_checks": ["DFT, from structures that the learned potential PET-MAD proposed. Each semilocal functional has its own relaxations, and any other method is a single point on those of r²SCAN+rVV10. A barrier is its top over the starting state, so it leaves out the larger climb from any lower structure on the way. Barriers have no measured values. The nearest checks against measurements follow, for r²SCAN+rVV10. The steepest slope of a uniform reversal's energy against its polarisation, on the route where it's least, against the coercive fields along c of (111) HfO2 films with Ce, Y or Zr: 7.7 times as large on 5 values (mark 50%). This missed our marks. Films switch by nuclei and moving walls."], "members": [{"member": "Hf0.5Zr0.5O2", "r²SCAN+rVV10": 12.2, "r²SCAN": 5.7, "PBEsol": 14.5, "LDA": 18.3, "HSE06": 9.5}, {"member": "HfO2", "note": "Its own record lists a doubt. In r²SCAN, the reversed state of the route by the tetragonal structure relaxed to a structure nearer to the Pbcn phase.", "PBEsol": 25.0, "LDA": 30.7, "HSE06": 15.5}, {"member": "ZrO2", "note": "Its own record lists a doubt. In r²SCAN, the reversed state of the route by the tetragonal structure distorted past our own limits for counting it as that phase, or changed its variant. The free path reaches the same state as the route by the tetragonal structure over a lower top whose rows are also in step, so that band's barrier may be only an upper bound. The rest of the free path needn't be uniform, though.", "PBEsol": 7.1, "LDA": 10.7, "HSE06": 3.7}]}, {"quantity": "the barrier to uniform reversal across the cation planes, in meV per formula unit", "methods_and_checks": ["DFT, from structures that the learned potential PET-MAD proposed. Each semilocal functional has its own relaxations, and any other method is a single point on those of r²SCAN+rVV10. A barrier is its top over the starting state, so it leaves out the larger climb from any lower structure on the way. Barriers have no measured values. The nearest checks against measurements follow, for r²SCAN+rVV10. The steepest slope of a uniform reversal's energy against its polarisation, on the route where it's least, against the coercive fields along c of (111) HfO2 films with Ce, Y or Zr: 7.7 times as large on 5 values (mark 50%). This missed our marks. Films switch by nuclei and moving walls."], "members": [{"member": "Hf0.5Zr0.5O2", "r²SCAN+rVV10": 116.8, "r²SCAN": 129.8, "PBEsol": 115.6, "LDA": 116.2, "HSE06": 148.2}, {"member": "HfO2", "r²SCAN+rVV10": 124.6, "r²SCAN": 139.7, "PBEsol": 125.8, "LDA": 127.6, "HSE06": 149.4}, {"member": "ZrO2", "note": "Its own record lists a doubt. In r²SCAN, the reversed state of the route across the cation planes relaxed to a structure nearer to the tetragonal phase.", "r²SCAN+rVV10": 101.7, "PBEsol": 103.9, "LDA": 103.2, "HSE06": 134.1}], "agreement": {"margin": 2.0, "all methods": {"on_each_member's_sign": {"agree": 3, "disagree": 0}, "on_each_pair's_order": {"agree": 2, "disagree": 0, "too_close_to_tell": 1}}, "PBEsol against r²SCAN+rVV10": {"on_each_member's_sign": {"agree": 3, "disagree": 0}, "on_each_pair's_order": {"agree": 3, "disagree": 0}, "mean_difference": 0.733, "mean_absolute_difference_as_percent_of_the_mean_size": 1.3, "mean_absolute_difference_in_changes_between_members_as_percent_of_their_mean_size": 14.8}, "LDA against r²SCAN+rVV10": {"on_each_member's_sign": {"agree": 3, "disagree": 0}, "on_each_pair's_order": {"agree": 3, "disagree": 0}, "mean_difference": 1.3, "mean_absolute_difference_as_percent_of_the_mean_size": 1.5, "mean_absolute_difference_in_changes_between_members_as_percent_of_their_mean_size": 15.7}, "HSE06 against r²SCAN+rVV10": {"on_each_member's_sign": {"agree": 3, "disagree": 0}, "on_each_pair's_order": {"agree": 2, "disagree": 0, "too_close_to_tell": 1}, "mean_difference": 29.5, "mean_absolute_difference_as_percent_of_the_mean_size": 25.8, "mean_absolute_difference_in_changes_between_members_as_percent_of_their_mean_size": 33.2}, "r²SCAN against r²SCAN+rVV10": {"on_each_member's_sign": {"agree": 2, "disagree": 0}, "on_each_pair's_order": {"agree": 1, "disagree": 0}, "mean_difference": 14.1, "mean_absolute_difference_as_percent_of_the_mean_size": 11.6, "mean_absolute_difference_in_changes_between_members_as_percent_of_their_mean_size": 26.9}}}, {"quantity": "the barrier on the lowest free path found, in meV per formula unit", "methods_and_checks": ["DFT, from structures that the learned potential PET-MAD proposed. Each semilocal functional has its own relaxations, and any other method is a single point on those of r²SCAN+rVV10. A barrier is its top over the starting state, so it leaves out the larger climb from any lower structure on the way. On a free path the rows of atoms needn't reverse in step, so its barrier depends on the cell's size. The main method is r²SCAN+rVV10. The other methods have only the saddle that is highest in the main one. Barriers have no measured values. The nearest checks against measurements follow, for r²SCAN+rVV10. The steepest slope of a uniform reversal's energy against its polarisation, on the route where it's least, against the coercive fields along c of (111) HfO2 films with Ce, Y or Zr: 7.7 times as large on 5 values (mark 50%). This missed our marks. Films switch by nuclei and moving walls."], "members": [{"member": "Hf0.5Zr0.5O2", "note": "Its own record lists a doubt. In r²SCAN no saddle was found near the free path's top, so it has no value there. On the free path HSE06 has only a point at the r²SCAN+rVV10 top, and is much lower there. Its own top may lie elsewhere on that path and be higher.", "r²SCAN+rVV10": 3.1, "PBEsol": 5.8, "LDA": 9.8, "HSE06": 1.0}, {"member": "HfO2", "note": "Its own record lists a doubt. In PET-MAD the free path passes through a structure 23 meV per formula unit below both polar states. The barrier that is given counts from the start, and the climb out of that structure is larger. The structure found as the free path's top lies no higher than an end of its path in HSE06 (-3.1 meV per formula unit), so it's no top there, and isn't given as a barrier. The free path's top lies at -0.16 eV a cell in PET-MAD and 0.29 in r²SCAN+rVV10, where an atom has moved 0.26 Å from the path. So the search is a poor guide here, and it wasn't tested that this saddle still joins the two states.", "r²SCAN+rVV10": 9.0, "r²SCAN": 2.8, "PBEsol": 9.6, "LDA": 13.3}, {"member": "ZrO2", "note": "Its rows are in step at its top. Its own record lists a doubt. The structure found as the free path's top lies no higher than an end of its path in HSE06 (-0.1 meV per formula unit), so it's no top there, and isn't given as a barrier.", "r²SCAN+rVV10": 1.1, "r²SCAN": 0.2, "PBEsol": 2.5, "LDA": 6.3}], "agreement": {"margin": 2.0, "all methods": {"on_each_member's_sign": {"agree": 1, "disagree": 0, "too_close_to_tell": 2}, "on_each_pair's_order": {"agree": 2, "disagree": 0, "too_close_to_tell": 1}}, "PBEsol against r²SCAN+rVV10": {"on_each_member's_sign": {"agree": 2, "disagree": 0, "too_close_to_tell": 1}, "on_each_pair's_order": {"agree": 2, "disagree": 0, "too_close_to_tell": 1}, "mean_difference": 1.57, "mean_absolute_difference_as_percent_of_the_mean_size": 35.6, "mean_absolute_difference_in_changes_between_members_as_percent_of_their_mean_size": 26.6}, "LDA against r²SCAN+rVV10": {"on_each_member's_sign": {"agree": 2, "disagree": 0, "too_close_to_tell": 1}, "on_each_pair's_order": {"agree": 2, "disagree": 0, "too_close_to_tell": 1}, "mean_difference": 5.4, "mean_absolute_difference_as_percent_of_the_mean_size": 122.7, "mean_absolute_difference_in_changes_between_members_as_percent_of_their_mean_size": 30.4}, "r²SCAN against r²SCAN+rVV10": {"on_each_member's_sign": {"agree": 1, "disagree": 0, "too_close_to_tell": 1}, "on_each_pair's_order": {"agree": 1, "disagree": 0}, "mean_difference": -3.55, "mean_absolute_difference_as_percent_of_the_mean_size": 70.3, "mean_absolute_difference_in_changes_between_members_as_percent_of_their_mean_size": 67.1}}}, {"quantity": "the polarisation that reverses by the tetragonal structure, in μC/cm²", "methods_and_checks": ["DFT, from structures that the learned potential PET-MAD proposed. Each semilocal functional has its own relaxations, and any other method is a single point on those of r²SCAN+rVV10. The nearest checks against measurements follow, for r²SCAN+rVV10. The polarisation by the tetragonal route, against spontaneous ones inferred from Y-doped HfO2 films: 12% off on 3 values (mark 20%). This met our marks. That polarisation, against √3 times the remanent one of (111) HfO2 films with Ce, Y or Zr: 2.1 times as large on 5 values (mark 20%); the changes are 46% off; 2 of 2 go the right way. This missed our marks. A remanent value counts only the part of a film that is polar and switches."], "members": [{"member": "Hf0.5Zr0.5O2", "r²SCAN+rVV10": 42.8, "r²SCAN": 36.1, "PBEsol": 45.9, "LDA": 51.2}, {"member": "HfO2", "note": "Its own record lists a doubt. In r²SCAN, the reversed state of the route by the tetragonal structure relaxed to a structure nearer to the Pbcn phase.", "r²SCAN+rVV10": 49.9, "PBEsol": 49.9, "LDA": 53.2}, {"member": "ZrO2", "note": "Its own record lists a doubt. In r²SCAN, the reversed state of the route by the tetragonal structure distorted past our own limits for counting it as that phase, or changed its variant.", "r²SCAN+rVV10": 39.6, "PBEsol": 43.6, "LDA": 50.8}], "agreement": {"margin": 0.3, "all methods": {"on_each_member's_sign": {"agree": 3, "disagree": 0}, "on_each_pair's_order": {"agree": 3, "disagree": 0}}, "PBEsol against r²SCAN+rVV10": {"on_each_member's_sign": {"agree": 3, "disagree": 0}, "on_each_pair's_order": {"agree": 3, "disagree": 0}, "mean_difference": 2.37, "mean_absolute_difference_as_percent_of_the_mean_size": 5.4, "mean_absolute_difference_in_changes_between_members_as_percent_of_their_mean_size": 38.8}, "LDA against r²SCAN+rVV10": {"on_each_member's_sign": {"agree": 3, "disagree": 0}, "on_each_pair's_order": {"agree": 3, "disagree": 0}, "mean_difference": 7.63, "mean_absolute_difference_as_percent_of_the_mean_size": 17.3, "mean_absolute_difference_in_changes_between_members_as_percent_of_their_mean_size": 76.7}}}, {"quantity": "the polarisation that reverses across the cation planes, in μC/cm²", "methods_and_checks": ["DFT, from structures that the learned potential PET-MAD proposed. Each semilocal functional has its own relaxations, and any other method is a single point on those of r²SCAN+rVV10. The nearest checks against measurements follow, for r²SCAN+rVV10. The polarisation by the tetragonal route, against spontaneous ones inferred from Y-doped HfO2 films: 12% off on 3 values (mark 20%). This met our marks. That polarisation, against √3 times the remanent one of (111) HfO2 films with Ce, Y or Zr: 2.1 times as large on 5 values (mark 20%); the changes are 46% off; 2 of 2 go the right way. This missed our marks. A remanent value counts only the part of a film that is polar and switches."], "members": [{"member": "Hf0.5Zr0.5O2", "r²SCAN+rVV10": 79.1, "r²SCAN": 81.7, "PBEsol": 77.5, "LDA": 73.2}, {"member": "HfO2", "r²SCAN+rVV10": 73.9, "r²SCAN": 78.8, "PBEsol": 73.8, "LDA": 70.2}, {"member": "ZrO2", "note": "Its own record lists a doubt. In r²SCAN, the reversed state of the route across the cation planes relaxed to a structure nearer to the tetragonal phase.", "r²SCAN+rVV10": 76.6, "PBEsol": 75.1, "LDA": 70.0}], "agreement": {"margin": 0.3, "all methods": {"on_each_member's_sign": {"agree": 3, "disagree": 0}, "on_each_pair's_order": {"agree": 2, "disagree": 0, "too_close_to_tell": 1}}, "PBEsol against r²SCAN+rVV10": {"on_each_member's_sign": {"agree": 3, "disagree": 0}, "on_each_pair's_order": {"agree": 3, "disagree": 0}, "mean_difference": -1.07, "mean_absolute_difference_as_percent_of_the_mean_size": 1.4, "mean_absolute_difference_in_changes_between_members_as_percent_of_their_mean_size": 28.8}, "LDA against r²SCAN+rVV10": {"on_each_member's_sign": {"agree": 3, "disagree": 0}, "on_each_pair's_order": {"agree": 2, "disagree": 0, "too_close_to_tell": 1}, "mean_difference": -5.4, "mean_absolute_difference_as_percent_of_the_mean_size": 7.1, "mean_absolute_difference_in_changes_between_members_as_percent_of_their_mean_size": 55.8}, "r²SCAN against r²SCAN+rVV10": {"on_each_member's_sign": {"agree": 2, "disagree": 0}, "on_each_pair's_order": {"agree": 1, "disagree": 0}, "mean_difference": 3.75, "mean_absolute_difference_as_percent_of_the_mean_size": 4.9, "mean_absolute_difference_in_changes_between_members_as_percent_of_their_mean_size": 44.2}}}]}